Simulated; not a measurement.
{"formula": "PrRu4P12", "space_group": "Im-3", "property": "relaxed structure and ground state", "method": {"name": "MS2", "program": "VASP 6.6.1", "in_general": "The crystal is relaxed with density functional theory in VASP, a plane-wave PAW code, using MS2, a meta-GGA functional, with spin. DFT starts from a learned potential's guess (PET-MAD or PET-OMat) where that lies near the starting structure, and from the starting structure too where the guess goes far. A few collinear magnetic orders are tried wherever a moment survives, and the relaxation keeps the starting symmetry unless such an order lowers it. All this is at 0 K, for perfectly ordered crystals, without zero-point energy, spin–orbit coupling, a Hubbard U or long-range dispersion forces. VASP gives the energies, forces and stresses, and our own optimiser moves the atoms and the cell, with the stress corrected for the finite cutoff. In our tests, runs on one structure settled in states up to 0.17 eV per atom apart, and volumes were up to 8% too small.", "caveats": ["Holding 4f in the core can leave false steps in formation energy against La and Lu, which keep it in the valence. We haven't measured them in MS2. A frozen 4f shell overstates the lanthanides' contraction. In our r²SCAN tests against measured cells, insulators' volumes were typically 2% too large with Pr or Nd and 1 to 2% too small with Dy to Tm, against 0.5% too large with Y, La or Lu.", "Our PAW files hold the 4f electrons of Pr in the core, as those of a trivalent ion, so its 4f moments and levels are left out unless a method treats that shell by name."]}, "notes": ["Pr is calculated as trivalent, with its 4f electrons held in the core, so their moment and levels are left out.", "Holding 4f in the core can leave false steps in formation energy against La and Lu, which keep it in the valence. We haven't measured them in MS2. A frozen 4f shell overstates the lanthanides' contraction. In our r²SCAN tests against measured cells, insulators' volumes were typically 2% too large with Pr or Nd and 1 to 2% too small with Dy to Tm, against 0.5% too large with Y, La or Lu."], "structure": {"cell": {"a": 8.053}, "sites": [["Pr", "2a", 0, 0, 0], ["Ru", "8c", 0.25, 0.25, 0.25], ["P", "24g", 0, 0.1415, 0.3595]], "relaxed_in": "MS2", "starting_structure": "a calculated one from the Materials Project", "before_relaxation": {"space_group": "Im-3", "cell": {"a": 8.072}, "sites": [["Pr", "2a", 0, 0, 0], ["Ru", "8c", 0.25, 0.25, 0.25], ["P", "24g", 0, 0.1434, 0.3584]]}}, "values": {"volume_Å3_per_atom": 15.36, "density_g_per_cm3": 5.83, "formation_energy_eV_per_atom": -0.655, "band_gap_eV": 0.0, "magnetic_order_without_4f_moments": "none"}, "notes_on_the_results": {"notes": ["Relaxed PrRu₄P₁₂: space group Im-3, 17 atoms in the primitive cell, 15.36 Å³ per atom, 5.83 g/cm³", "Neighbours: Pr has 12 P at 3.11 Å and 8 Ru at 3.49 Å. Ru has 6 P at 2.37 Å and 2 Pr at 3.49 Å [RuP₆ octahedron, angles 82 to 98°]. P has 2 P at 2.26 and 2.28 Å, 2 Ru at 2.37 Å and 1 Pr at 3.11 Å.", "Formation energy: −0.655 eV per atom, from double hcp Pr (space group P6_3/mmc), hcp Ru (space group P6_3/mmc) and black P (space group Cmce; measured enthalpies usually start from red P or else from white P, which lies higher).", "Magnetism: no moments survive from a start with parallel spins. Pr's 4f moment is left out, since its 4f electrons are held in the core.", "Band gap (MS2): none, so it is a metal. The density of states at the Fermi level, averaged over about 0.1 eV, is 0.24 per eV per atom."]}, "run_times": {"this_calculation": ["The learned potential PET-OMat, first guess at the structure, which DFT may not use (17 atoms): 8 s on 4 vCPUs (AMD EPYC).", "VASP, MS2 single point, 2 runs (17 atoms): 3.0 min (3×3×3 k-mesh, spin-polarised, light settings) and 3.3 min (6×6×6 k-mesh) on 4 vCPUs (AMD EPYC).", "The learned potential PET-OMat, finite-difference Hessian to precondition DFT's relaxation (17 atoms): 19 s on 4 vCPUs (AMD EPYC).", "VASP, MS2 relaxation (17 atoms, 5×5×5 k-mesh, 4 steps): 4.9 min on 16 vCPUs (AMD EPYC).", "VASP, MS2 single point with band energies (17 atoms, 6×6×6 k-mesh, bands at 35 k-points): 3.4 min on 16 vCPUs (Intel Xeon).", "Together these used 2.7 vCPU-hours."]}}